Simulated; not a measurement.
{"formula": "Na2CuMnS4", "space_group": "C2", "property": "relaxed structure and formation energy", "method": {"name": "r²SCAN", "program": "dft", "known_error": "On magnetic metals in our tests, it missed measured formation enthalpies by 0.08 eV per atom and volumes by 2% on average. Its competing phases and elements may have used any of our builds. Put on one zero, their energies agreed within 0.13 meV per atom in nine of ten, but about one magnetic run in fifty ended in another state."}, "notes": ["A learned potential took the relaxation's first steps, and DFT finished it. No distortion of lower symmetry was looked for, except any that an order of spins or orbitals brings, so the crystal may be unstable against one.", "The hull is built from a list of measured and predicted phases of these elements, in the same method. Most of those were relaxed by a learned potential and then loosely by DFT, which in a few left the potential's cell as it was.", "In our tests the cohesive energies of 22 transition metals missed by 0.4 eV per atom on average, and a compound carries its elements' errors in proportion.", "A label such as Na1 counts that element's sites, in the structure's order.", "The formation energy is relative to bcc Na, fcc Cu, antiferromagnetic δ-Mn (lower in r²SCAN than its usual form) and orthorhombic S₈.", "Our list of phases has no other structure of this formula, so none was compared.", "r²SCAN can give a metal moments that are too large, or that the real one lacks, and can choose the wrong order."], "caution": "Some of these results are doubtful; see the notes after them.", "structure": {"cell": {"a": 8.205, "b": 8.745, "c": 6.178, "beta": 130.49}, "sites": [["Na", "2a", 0, 0, 0], ["Na", "2b", 0, 0.2475, 0.5], ["Cu", "2a", 0, 0.425, 0], ["Mn", "2b", 0, 0.6789, 0.5], ["S", "4c", 0.1749, 0.5395, 0.4258], ["S", "4c", 0.223, 0.7944, 0.9037]], "relaxed_in": "r²SCAN", "before_relaxation": {"source": "a calculated one from the Open Quantum Materials Database", "space_group": "I-4", "cell": {"a": 6.159, "c": 9.369}, "sites": [["Na", "2a", 0, 0, 0], ["Na", "2c", 0, 0.5, 0.25], ["Cu", "2b", 0, 0, 0.5], ["Mn", "2d", 0, 0.5, 0.75], ["S", "8g", 0.1683, 0.2642, 0.6261]]}}, "values": {"formation_energy_eV_per_atom": -0.791, "energy_above_hull_meV_per_atom": 116, "cohesive_energy_eV_per_atom": 3.43, "band_gap_eV": 0.0, "states_at_fermi_level_per_eV_per_atom": 0.11, "unenhanced_sommerfeld_coefficient_mJ_per_K2_per_mol_of_atoms": 0.26, "density_g_per_cm3": 2.88, "volume_Å3_per_atom": 21.07, "magnetic_order": "ferromagnetic", "kind_of_order_is_decided_in_this_method": true, "net_moment_μB_per_formula_unit": 2.0, "dimensions_of_bonding": 3, "is_polar": true, "nearest_neighbours_Å": {"Mn–S": 2.15, "Cu–S": 2.25, "Na–S": 2.74}, "neighbours": {"Na1": "6 S (2 at 2.74, 2 at 2.89 and 2 at 3.22 Å) [NaS₆ octahedron, uneven bonds, angles 72 to 103°]", "Na2": "6 S (2 at 2.83, 2 at 3.01 and 2 at 3.11 Å) [NaS₆ octahedron, angles 69 to 106°]", "Cu": "4 S at 2.25 Å [CuS₄ tetrahedron, angles 99 to 127°]", "Mn": "4 S (2 at 2.15 and 2 at 2.16 Å) [MnS₄ tetrahedron, angles 102 to 124°]", "S1": "1 Mn at 2.15 Å, 1 Cu at 2.25 Å (Mn–S–Cu 120°) and 3 Na (1 at 2.74, 1 at 3.01 and 1 at 3.11 Å)", "S2": "1 Mn at 2.16 Å, 1 Cu at 2.25 Å (Mn–S–Cu 120°) and 3 Na (1 at 2.83, 1 at 2.89 and 1 at 3.22 Å)"}, "shortest_distances_of_other_pairs_Å": {"Na–Cu": 3.46, "Na–Mn": 3.52, "Na–Na": 3.77, "Cu–Mn": 3.8}, "lowest_mixture_of_other_formulas": [{"formula": "NaMnS2", "space_group": "Pmn2_1", "share_of_atoms": 0.5, "formation_energy_eV_per_atom": -1.146, "structure_is_by_analogy": true}, {"formula": "NaCu2S2", "space_group": "P-3m1", "share_of_atoms": 0.312, "formation_energy_eV_per_atom": -0.643, "structure_is_from": "Alexandria"}, {"formula": "NaS2", "space_group": "I-42d", "share_of_atoms": 0.188, "formation_energy_eV_per_atom": -0.709, "structure_is_from": "the Materials Project"}], "energy_above_that_mixture_meV_per_atom": 116}, "notes_on_the_results": {"notes": ["The states at the Fermi level are averaged over about 0.1 eV. Its bands overlap so little that this average may be what gives it most of them, so they and the Sommerfeld coefficient are only rough.", "The crystal's relaxation began in space group I-4 with 8 atoms in the primitive cell, and didn't keep that symmetry.", "Through its 6 S, Na1 shares edges with 4 Na, 1 Cu and 2 Mn, and corners with 4 Na (Na–S–Na 157°), 4 Cu and 2 Mn. Through its 6 S, Na2 shares edges with 4 Na, 2 Cu and 1 Mn, and corners with 4 Na (Na–S–Na 158°), 2 Cu and 4 Mn. Through its 4 S, Cu shares edges with 3 Na, and corners with 6 Na and 4 Mn. Through its 4 S, Mn shares edges with 3 Na, and corners with 6 Na and 4 Cu.", "Any gap is under 0.05 eV, as the valence and conduction bands touch or nearly do. They are at most 0.01 eV apart.", "Its bands, in r²SCAN, touch or overlap only slightly, and that functional can close a real gap."]}, "run_times": {"relaxation_and_ground_state": ["The learned potential PET-OMat, first guess at the structure, which DFT may not use (8 atoms): 9 s on 4 vCPUs (AMD EPYC).", "r²SCAN single point, 8 runs: from 7 s (8 atoms, 5×5×5 k-mesh, light settings) to 30 s (16 atoms, 64 k-points, spin-polarised, light settings) on 4 vCPUs (Intel Xeon), summing to 2.8 min.", "r²SCAN single point, 10 runs (spin-polarised): from 16 s (16 atoms, 108 k-points, light settings) to 3.4 min (32 atoms, 128 k-points) on 16 vCPUs (Intel Xeon), summing to 9.0 min.", "r²SCAN relaxation, 7 runs (spin-polarised): from 17 s (8 atoms, 5×5×5 k-mesh, 7 steps) to 6.3 min (32 atoms, 70 k-points, 6 steps) on 16 vCPUs (Intel Xeon), summing to 17 min.", "r²SCAN single point (8 atoms, 6×6×6 k-mesh, spin-polarised, light settings): 46 s on 4 vCPUs (Intel Xeon).", "r²SCAN single point with band energies, 5 runs (8 atoms, 576 k-points, spin-polarised): from 47 s (bands at 59 k-points) to 1.9 min (bands at 656 k-points) on 16 vCPUs (Intel Xeon), summing to 5.6 min.", "Together these used 8.6 vCPU-hours."]}}